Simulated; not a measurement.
{"formula": "PdCrO2", "space_group": "R-3m", "property": "relaxed structure and ground state", "method": {"name": "vdW-DF2", "program": "VASP 6.6.1", "in_general": "The crystal is relaxed with density functional theory in VASP, a plane-wave PAW code, using vdW-DF2, a nonlocal van der Waals functional, with spin. DFT starts from a learned potential's guess (PET-MAD or PET-OMat) where that lies near the starting structure, and from the starting structure too where the guess goes far. A few collinear magnetic orders are tried wherever a moment survives, and the relaxation keeps the starting symmetry unless such an order lowers it. All this is at 0 K, for perfectly ordered crystals, without zero-point energy, spin–orbit coupling or a Hubbard U. VASP gives the energies, forces and stresses, and our own optimiser moves the atoms and the cell, with the stress corrected for the finite cutoff.", "caveats": ["This functional's exchange is a GGA's, which makes a magnetic insulator's gap far too narrow, or closes it. In our test rev-vdW-DF2 gave NiCl₂ 1.0 eV, where HSE06 gave 4.2.", "The ground state's runs didn't search the filling of the open d or f shell, so a state of lower energy, perhaps with a gap, may have been missed."]}, "notes": ["This functional's exchange is a GGA's, which makes a magnetic insulator's gap far too narrow, or closes it. In our test rev-vdW-DF2 gave NiCl₂ 1.0 eV, where HSE06 gave 4.2."], "values": {"volume_Å3_per_atom": 12.23, "density_g_per_cm3": 6.46, "formation_energy_eV_per_atom": -1.682, "band_gap_eV": 0.0, "magnetic_order": "antiferromagnetic", "net_spin_moment_μB_per_formula_unit": 0.0, "largest_atomic_spin_moment_μB": 2.3}, "structure": {"cell": {"a": 3.014, "c": 18.653}, "sites": [["Pd", "3a", 0, 0, 0], ["Cr", "3b", 0, 0, 0.5], ["O", "6c", 0, 0, 0.1118]], "relaxed_in": "vdW-DF2", "starting_structure": "a calculated one from the Materials Project", "before_relaxation": {"space_group": "R-3m", "cell": {"a": 2.944, "c": 18.058}, "sites": [["Pd", "3a", 0, 0, 0], ["Cr", "3b", 0, 0, 0.5], ["O", "6c", 0, 0, 0.1113]]}}, "notes_on_the_results": {"notes": ["Relaxed PdCrO₂: space group R-3m, 4 atoms in the primitive cell, 12.23 Å³ per atom, 6.46 g/cm³", "Neighbours: Pd has 2 O at 2.09 Å (180° apart) and 6 Pd at 3.01 Å. Cr has 6 O at 2.02 Å [CrO₆ octahedron, angles 83 to 97°]. O has 3 Cr at 2.02 Å and 1 Pd at 2.09 Å. The shortest Cr–Cr distance is 3.01 Å and Pd–Cr 3.56 Å.", "Formation energy: −1.682 eV per atom, from fcc Pd (space group Fm-3m, ferromagnetic in vdW-DF2, unlike the real metal), antiferromagnetic bcc Cr (space group Im-3m) and O₂ molecules.", "Magnetism: antiferromagnetic, with no net moment. Spins are opposed in 2/3 of the Cr–Cr pairs at 3.01 Å. The spins form alternating (101) layers, 2.6 Å apart. The moments within atomic spheres, whose radii are about 0.4 of each atom's shortest bond and so grow with it, are Cr ±2.30 μB.", "This is the lowest state found from 11 collinear starts. On the structure relaxed from parallel spins, rougher runs with fewer k-points give the states these energies in meV per Cr, by the share of Cr–Cr pairs that are opposed: 2/3 at 3.04 Å, 1/3 at 5.27 Å and 2/3 at 6.42 Å, −33; this order (2/3 at 3.04 Å, 2/3 at 5.27 Å and 1/3 at 6.42 Å), −29; 2/3 at 3.04 Å, 2/3 at 5.27 Å and 2/3 at 6.42 Å, −26; 2/3 at 3.04 Å, 1/3 at 5.27 Å and 1/3 at 6.42 Å, −22; parallel, 0. With each relaxed and with the full k-points, this state lies 43 meV per Cr below parallel spins. The order that is lowest in the list ends 0.3 meV per Cr above this one. The list leaves out further states, from −19.0 up.", "This order strains the crystal by up to 0.9%, which is averaged out in the structure above.", "Band gap (vdW-DF2): none, so it is a metal. Its electrons could fill whole bands, but these overlap the next by at least 1.06 eV. The density of states at the Fermi level, averaged over about 0.1 eV, is 0.18 per eV per atom."]}, "run_times": {"this_calculation": ["VASP, vdW-DF2 single point, 13 runs: from 22 s (4 atoms, 100 k-points, spin-polarised, light settings) to 6.2 min (8 atoms, 560 k-points, spin-polarised) on 16 vCPUs, summing to 16 min.", "VASP, vdW-DF2 single point, 8 runs (16 atoms, spin-polarised): from 1.8 min (100 k-points, light settings) to 21 min (784 k-points) on 32 vCPUs, summing to 61 min.", "The learned potential PET-OMat, finite-difference Hessian to precondition DFT's relaxation, 7 runs: from 8 s (4 atoms) to 12 s (16 atoms) on 4 vCPUs (Intel Xeon), summing to 70 s.", "VASP, vdW-DF2 relaxation, 3 runs (4 atoms, spin-polarised): from 2.8 min (400 k-points, 4 steps) to 6.0 min (2,700 k-points, 3 steps) on 16 vCPUs, summing to 14 min.", "VASP, vdW-DF2 relaxation, 4 runs (16 atoms, spin-polarised): from 9.5 min (120 k-points, 4 steps) to 63 min (784 k-points, 3 steps) on 32 vCPUs (AMD EPYC), summing to 2.4 h.", "VASP, vdW-DF2 single point with band energies (8 atoms, 560 k-points, bands at 333 k-points, spin-polarised): 5.4 min on 16 vCPUs (AMD EPYC).", "Together these used 119 vCPU-hours."]}}